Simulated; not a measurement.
{"material": "amorphous Ti₈₀Zn₂₀ oxide", "family": "optical oxide films and glasses", "design": {"base": "Ti", "second": "Zn", "second_percent": 20, "third": null, "third_percent": 0, "fourth": null, "fourth_percent": 0}, "nominal_atomic_percent": {"O": 64.29, "Ti": 28.57, "Zn": 7.14}, "method": "One cell of this glass, which learned potentials quenched from the melt and DFT then relaxed. One cell's values scatter about the glass's. Springs kept the hot anions from pairing. So fast a quench leaves more disorder than a real glass has, and the composition may really crystallise or unmix. VASP then calculated the cells in r²SCAN+rVV10 at one k-point, without spin. A cell counts as relaxed if no force is over 0.15 eV/Å. A learned potential proposes how the ions follow a strain or a field, and directions in which it slides are pinned. That can leave one cell's modulus a fifth too high. The moduli are Voigt's averages, an upper bound. Neighbours are counted within 1.32 times the cation's usual distance to its three nearest anions, and their means are over the cations. The mean bond length averages each kind of bond's median. The formation energy is from the elements' crystals and molecules, whose runs had their own cutoff and k-meshes, with no correction. The electrons' responses are plain r²SCAN's. The spectrum is of independent electrons on a finer mesh, with the empty bands raised by HSE06's shift. Tauc's line is fitted where α is 30,000 to 200,000 per cm, and no gap is given where it ends well below the cells' lowest transitions. The index is at 633 nm, from ε∞ in a finite field, with that spectrum's dispersion.", "check_against_measurements": {"summary": "Against measurements on dense films and bulk glasses of oxides and oxynitrides, this method's mean error, and its root-mean-square error in a change, were: density 1% low and 5% (45 cases); Young's modulus 18% low and 21% (29 cases); index 1% high and 3% (34 cases); dielectric constant κ 3% low and 37% (76 cases); Tauc gap 13% low and 23% (31 cases, and 1 with no value). Over amorphous materials of all sorts, they were 1% high and 2% for 50 bond lengths, and 1% high and 13% for 53 coordination numbers. No formation energy or thermal conductivity was compared.", "properties": {"density": {"bar": "met", "least_change_taken_as_resolved": "12%"}, "Young's modulus": {"bar": "missed, with an error in a change of 21% (23% among films), against a bar of 11% and 64% for predicting no change", "least_change_taken_as_resolved": "26%"}, "refractive index": {"bar": "missed, with an error in a change of 4.1% among films, against a bar of 3.5% and 19% for predicting no change", "least_change_taken_as_resolved": "7%"}, "dielectric constant κ": {"bar": "missed, with an error in a change of 37% (45% among films), against a bar of 15% and 90% for predicting no change", "least_change_taken_as_resolved": "57%"}, "Tauc gap": {"bar": "missed, with an error in a change of 23%, against a bar of 9% and 39% for predicting no change", "least_change_taken_as_resolved": "26%"}, "mean bond length": {"bar": "missed, with an error in a change of 2.7% among films, against a bar of 2% and 22% for predicting no change", "least_change_taken_as_resolved": "4%"}, "mean coordination number": {"bar": "missed, with an error in a change of 13% (15% among films), against a bar of 10% and 69% for predicting no change", "least_change_taken_as_resolved": "17%"}}}, "atoms_in_the_cell": {"O": 63, "Ti": 28, "Zn": 7}, "density_g_per_cm3": 4.243, "youngs_modulus_gpa": 122.931, "mean_coordination": 5.4, "mean_bond_length_angstrom": 1.948, "formation_energy_ev_per_atom": -3.055, "static_dielectric_constant": 29.583, "refractive_index": 2.371, "tauc_gap_ev": 4.032, "bulk_modulus_gpa": 122.577, "shear_modulus_gpa": 46.116, "electronic_dielectric_constant": 5.297, "hse06_gap_between_levels_at_gamma_ev": 3.96, "failures": [], "structure_from_the_learned_potential": {"cubic_cell_side_angstrom": 10.285, "positions_angstrom": {"O": [[8.762, 4.385, 3.685], [8.758, 8.183, 2.609], [0.08, 2.76, 4.153], [5.946, 6.499, 7.238], [2.707, 5.863, 5.118], [4.737, 2.505, 2.982], [7.788, 4.709, 6.211], [5.462, 9.136, 9.498], [5.664, 7.818, 1.638], [9.236, 10.153, 8.009], [8.619, 2.008, 5.951], [6.393, 0.525, 6.827], [2.929, 3.061, 5.091], [5.228, 3.925, 0.395], [6.068, 0.347, 1.658], [4.136, 6.613, 10.167], [0.459, 6.298, 3.196], [7.382, 2.323, 3.225], [3.494, 0.693, 7.342], [6.083, 3.383, 8.131], [9.522, 6.267, 1.114], [3.362, 9.415, 1.539], [3.2, 7.612, 3.387], [0.581, 7.357, 8.929], [8.309, 2.376, 0.737], [4.616, 1.649, 9.6], [5.311, 7.721, 4.795], [1.031, 8.731, 3.273], [0.582, 1.899, 9.541], [2.258, 4.303, 2.777], [2.334, 8.781, 5.583], [1.916, 5.57, 7.855], [7.617, 4.608, 10.132], [8.51, 2.709, 8.452], [6.539, 6.702, 9.729], [4.842, 8.942, 7.171], [6.94, 0.995, 9.162], [4.673, 0.176, 4.5], [4.202, 4.637, 6.932], [2.127, 0.991, 3.74], [5.762, 2.623, 5.506], [9.88, 4.937, 9.101], [3.222, 7.616, 8.279], [2.508, 3.012, 8.038], [4.462, 5.748, 2.347], [0.432, 9.468, 0.6], [8.501, 8.31, 10.032], [7.068, 9.922, 4.093], [8.648, 6.693, 7.838], [8.23, 6.811, 4.583], [9.733, 9.827, 4.983], [0.004, 3.72, 1.397], [0.319, 4.336, 6.385], [9.948, 1.011, 2.544], [5.638, 5.087, 4.699], [2.177, 4.769, 0.067], [2.675, 1.991, 1.308], [0.327, 7.028, 5.956], [0.972, 1.383, 6.328], [1.56, 9.796, 8.393], [1.792, 7.031, 1.035], [7.039, 5.478, 2.22], [7.521, 8.538, 6.127]], "Ti": [[8.492, 6.182, 9.761], [8.456, 8.776, 4.41], [2.252, 6.452, 9.506], [5.789, 5.631, 0.855], [1.497, 7.23, 4.606], [6.06, 1.03, 3.275], [8.069, 1.132, 7.532], [5.335, 0.359, 8.393], [8.656, 6.056, 2.942], [4.33, 6.242, 4.158], [0.461, 1.019, 4.523], [9.097, 2.596, 2.455], [1.172, 5.151, 1.66], [2.861, 9.123, 7.228], [2.932, 2.658, 3.144], [5.134, 7.482, 8.632], [0.164, 5.901, 7.456], [5.825, 9.242, 5.535], [7.526, 6.645, 6.408], [9.189, 3.624, 5.439], [3.895, 7.672, 1.601], [0.234, 8.065, 1.864], [9.558, 3.208, 9.84], [2.572, 4.219, 6.53], [5.909, 4.101, 6.396], [10.015, 8.999, 9.216], [6.608, 2.886, 9.695], [1.616, 1.4, 7.954]], "Zn": [[6.232, 3.922, 3.317], [4.214, 0.686, 0.921], [4.114, 1.653, 5.746], [3.361, 3.227, 9.971], [6.902, 8.995, 0.704], [3.047, 9.574, 3.622], [1.037, 0.982, 1.057]]}}, "structure_relaxed_by_dft": {"cubic_cell_side_angstrom": 10.317, "positions_angstrom": {"O": [[8.786, 4.39, 3.684], [8.777, 8.218, 2.601], [0.048, 2.745, 4.188], [5.992, 6.541, 7.287], [2.704, 5.898, 5.134], [4.755, 2.508, 3.018], [7.809, 4.743, 6.196], [5.579, 9.134, 9.511], [5.66, 7.827, 1.658], [9.172, 10.188, 8.073], [8.583, 2.035, 6.0], [6.363, 0.521, 6.864], [2.928, 3.096, 5.105], [5.306, 3.895, 0.364], [6.059, 0.347, 1.662], [4.157, 6.617, 10.207], [0.452, 6.305, 3.212], [7.423, 2.304, 3.224], [3.454, 0.663, 7.251], [6.144, 3.449, 8.145], [9.567, 6.288, 1.133], [3.349, 9.424, 1.565], [3.201, 7.616, 3.395], [0.572, 7.387, 8.963], [8.385, 2.39, 0.737], [4.286, 1.447, 9.549], [5.289, 7.733, 4.854], [1.018, 8.744, 3.271], [0.65, 1.924, 9.576], [2.279, 4.338, 2.8], [2.327, 8.793, 5.58], [1.944, 5.631, 7.854], [7.784, 4.604, 10.121], [8.6, 2.699, 8.495], [6.58, 6.679, 9.812], [4.836, 8.957, 7.211], [6.842, 1.12, 9.2], [4.7, 0.151, 4.502], [4.23, 4.684, 6.916], [2.167, 0.999, 3.801], [5.771, 2.642, 5.526], [9.98, 4.976, 9.129], [3.235, 7.698, 8.385], [2.529, 3.047, 8.018], [4.467, 5.751, 2.352], [0.447, 9.498, 0.579], [8.554, 8.319, 10.076], [7.081, 9.945, 4.102], [8.683, 6.698, 7.857], [8.246, 6.837, 4.576], [9.745, 9.874, 4.989], [0.042, 3.724, 1.405], [0.301, 4.361, 6.412], [10.022, 1.016, 2.542], [5.662, 5.112, 4.687], [2.223, 4.778, 0.067], [2.684, 1.998, 1.372], [0.312, 7.056, 5.964], [0.93, 1.408, 6.362], [1.517, 9.83, 8.367], [1.797, 7.043, 1.036], [7.069, 5.463, 2.198], [7.54, 8.562, 6.129]], "Ti": [[8.564, 6.242, 9.794], [8.48, 8.808, 4.406], [2.272, 6.469, 9.535], [5.757, 5.654, 0.914], [1.483, 7.246, 4.601], [6.08, 1.021, 3.286], [8.03, 1.157, 7.573], [5.286, 0.346, 8.441], [8.687, 6.058, 2.954], [4.332, 6.261, 4.196], [0.479, 1.01, 4.537], [9.141, 2.594, 2.454], [1.199, 5.159, 1.668], [2.846, 9.143, 7.233], [2.945, 2.682, 3.175], [5.165, 7.505, 8.69], [0.178, 5.925, 7.463], [5.833, 9.268, 5.578], [7.556, 6.673, 6.425], [9.204, 3.624, 5.465], [3.881, 7.693, 1.612], [0.221, 8.094, 1.844], [9.653, 3.248, 9.861], [2.589, 4.25, 6.548], [5.927, 4.124, 6.409], [10.061, 9.044, 9.221], [6.764, 3.022, 9.716], [1.656, 1.413, 7.952]], "Zn": [[6.278, 3.91, 3.343], [4.21, 0.679, 0.971], [4.121, 1.658, 5.713], [3.371, 3.199, 10.009], [6.935, 8.988, 0.736], [3.047, 9.59, 3.643], [1.056, 0.984, 1.044]]}}, "run_times": ["melt and quench on the learned potential PET-MAD-S 1.6 (with VASP's single points, to correct its pressure), 6 runs (98 to 101 atoms): 9,150 to 12,760 s each on 4 vCPUs (AMD EPYC).", "r²SCAN+rVV10 relaxation in VASP, 6 runs (98 to 101 atoms): 1,065 to 18,581 s each on 16 vCPUs (AMD EPYC, Intel Xeon).", "r²SCAN response to a field in VASP, 3 runs (98 atoms): 967 to 4,463 s each on 16 vCPUs (AMD EPYC, Intel Xeon).", "r²SCAN+rVV10 force constants in VASP, 3 runs (98 atoms): 1,789 to 5,749 s each on 16 vCPUs (AMD EPYC, Intel Xeon).", "r²SCAN+rVV10 elastic constants in VASP, 5 runs (98 atoms): 2,116 to 10,248 s each on 16 vCPUs (AMD EPYC, Intel Xeon).", "HSE06 levels in VASP, 3 runs (98 atoms): 304 to 361 s each on 16 vCPUs (AMD EPYC).", "r²SCAN optical spectrum in VASP, 3 runs (98 atoms): 581 to 759 s each on 16 vCPUs (AMD EPYC, Intel Xeon)."]}